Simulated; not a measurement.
{"formula": "BeAl2SiN4", "space_group": "I-42m", "property": "point defect", "of": {"defect": "Li on Be's site"}, "method": {"name": "DD-RSH-CAM supercell at one k-point, with the atoms held where r²SCAN left them after a search in PBEsol, and corrected for its size", "program": "VASP 6.6.1, with our DFT code for the band gap and the permittivities, and pydefect 0.10.1 for the correction", "known_error": "Four deep acceptors' levels were 0.4 to 1.2 eV deeper than measured."}, "notes": ["Charges from +1 to −1 were calculated, in a supercell of 96 atoms whose images lie 9.9 Å apart. There, at one mean-value k-point, away from Γ, VASP relaxed eight defect structures with PBEsol, and then, with r²SCAN, the best at each charge that the defect held. A relaxation stops, often at its first step in the second functional, once it is predicted to gain under 4 meV more in the first or 8 meV in the second, and that gain is counted. One that runs out of steps may have up to 50 meV left. The size correction (after Kumagai and Oba) uses a static permittivity of 8.1 to 8.8 by axis.", "Only the nearest neighbours are listed, so longer bonds may be left out.", "The remaining notes are on the crystal's structure and ground state.", "The gap in r²SCAN is typically 20 to 30% too narrow, by our tests."], "structure": {"cell": {"a": 4.22, "c": 8.446}, "sites": [["Be", "2a", 0, 0, 0], ["Al", "4d", 0, 0.5, 0.25], ["Si", "2b", 0, 0, 0.5], ["N", "8i", 0.2435, 0.2435, 0.3831]], "relaxed_in": "r²SCAN", "starting_structure": "a calculated one from the Alexandria database"}, "values": {"host_band_gap_eV": 5.66, "stable_charges": [0, -1], "further_charges_may_be_stable": true, "transition_levels": [{"charges": "0/-1", "above_valence_band_eV": 1.62, "below_conduction_band_eV": 4.04}]}, "ground_state": {"method": "r²SCAN", "program": "our DFT code", "energy_above_hull_meV_per_atom": 50, "magnetic_order": "none"}, "notes_on_the_results": {"notes": ["VASP then ran DD-RSH-CAM on three of the defect's structures and on the perfect cell, with the atoms held. Those are the states that were stable in r²SCAN or might become so, and the hybrid hasn't tested any other charge. The valence-band top is the perfect cell's highest level, moved by r²SCAN's step from its k-point to the true top, and the gap of 5.7 eV is DD-RSH-CAM's by our DFT code. DD-RSH-CAM's share of exact exchange falls from 100% at short range to 23% at long range, which is the inverse of the crystal's electronic permittivity, and is half way between at 0.3 Å.", "As the Fermi level rises through the gap, the defect's charge goes from 0 to −1. (0/−1) lies 1.62 eV above the valence-band top and 4.04 eV below the conduction-band bottom. No positive state was found to be stable in the gap (but no starting structure put a second hole into the first one's distortion).", "Counting from the valence-band top, the study from r²SCAN's energies, in HSE06's gap of 4.7 eV, has (0/−1) at 1.33 eV. That puts (0/−1) 3.36 eV below HSE06's conduction-band bottom. That study's energy at a charge of 0 isn't plain r²SCAN's, whose self-interaction tends to spread a carrier. The trapped hole's energy is taken from its orbital, as calculated in the same structure without that carrier.", "At a charge of −1, it has 4 N at 2.00 Å, where Be had 4 N at 1.82 Å. At a charge of 0, with one unpaired electron and 69% of the atoms' spin on one N, it has 4 N at 1.94 to 2.20 Å, where Be had 4 N at 1.82 Å.", "With self-interaction taken out, the study in r²SCAN traps a hole 1.33 eV from the valence-band top, at a charge of 0. Methods can differ by half an eV or more on such a carrier, even on one structure."]}, "run_times": {"this_property": ["Our DFT code, r²SCAN DFPT permittivity and Born charges with their ground state (8 atoms, 128 k-points, further k-points of its own for the field's response): 7 s on 4 vCPUs (AMD EPYC 9R45).", "Our DFT code, RPA@r²SCAN dielectric matrix at one q-point with its ground state (8 atoms, 9 k-points, 675 empty bands, 150 eV screening cutoff): 12 s on 4 vCPUs (Intel Xeon).", "Our DFT code, DD-RSH-CAM single point (8 atoms, 75 k-points): 4 s on 16 vCPUs (Intel Xeon 6975P-C).", "Our DFT code, DD-RSH-CAM's screened stand-in single point with band energies (8 atoms, 75 k-points, bands at 1 k-point): 5 s on 16 vCPUs (AMD EPYC).", "Our DFT code, r²SCAN single point (8 atoms, 128 k-points): 5 s on 4 vCPUs (Intel Xeon 6975P-C).", "Our DFT code, HSE06 single point with band energies (8 atoms, 75 k-points, bands at 1 k-point): 6 s on 16 vCPUs (Intel Xeon Platinum 8488C).", "Our DFT code, r²SCAN single point with band energies (8 atoms, 245 k-points, bands at 4 k-points): 7 s on 4 vCPUs (Intel Xeon Platinum 8259CL).", "Our DFT code, r²SCAN DFPT Γ-point phonons, permittivity and Born charges with their ground state (8 atoms, 128 k-points, further k-points of its own for the field's response): 20 s on 4 vCPUs (Intel Xeon Platinum 8124M).", "pydefect, finite-size charge corrections, 13 runs: 1 to 3 s each on 4 vCPUs, summing to 28 s.", "Its runs, timed or not, include those on the perfect crystal, and the semilocal search for the defect's structures."]}}